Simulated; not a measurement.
{"formula": "Cs2SnBr2F4", "space_group": "I4/mmm", "property": "refractive index and optical absorption", "method": {"name": "r²SCAN+rVV10 by independent particles, moved to HSE06's gap, without excitons, local fields, phonons or spin–orbit coupling", "program": "dft", "known_error": "In our tests on 54 crystals with direct gaps over 1.2 eV, it missed the refractive index measured below the gap by 3% on average, while Abbe numbers were about a quarter too high, and absorption near the edge was often only half the measured."}, "notes": ["The onsets rest on HSE06's gap, which is too narrow in such halides, and leave out excitons, which lower a real edge and so take back part of that error. In our tests on five, that gap lay from 1.5 eV under the measured edge of absorption to 0.3 above it.", "The remaining notes are on the crystal's structure and ground state.", "The gap of a halide in r²SCAN+rVV10 is typically 25 to 35% too narrow, by our tests.", "With spin–orbit coupling a gap in r²SCAN+rVV10 is usually too narrow, so it needn't be nearer the real one than the gap without."], "caution": "Some of these results are doubtful; see the notes after them.", "values": {"refractive_index_at_long_wavelengths": 1.65, "electronic_permittivity": 2.73, "refractive_index_at_589_nm": 1.67, "refractive_index_at_589_nm_by_polarisation": {"across c": 1.63, "along c": 1.75}, "birefringence_at_long_wavelengths": 0.105, "birefringence_at_589_nm": 0.119, "abbe_number": 44, "onset_of_direct_absorption_at_1_per_μm_eV": 5.25, "onset_above_band_gap_eV": 0.4, "onset_of_direct_absorption_at_10_per_μm_eV": 5.75, "direct_absorption_at_589_nm_per_μm": 0, "efficiency_of_an_ideal_solar_cell_0.5_μm_thick_by_direct_absorption_percent": 0.0}, "structure": {"cell": {"a": 7.182, "c": 8.587}, "sites": [["Cs", "4d", 0, 0.5, 0.25], ["Sn", "2a", 0, 0, 0], ["Br", "4e", 0, 0, 0.2986], ["F", "8h", 0.1959, 0.1959, 0]], "relaxed_in": "r²SCAN+rVV10", "starting_structure": "a calculated one from the Alexandria database"}, "ground_state": {"method": "r²SCAN+rVV10", "program": "dft", "energy_above_hull_meV_per_atom": 45, "magnetic_order": "none"}, "notes_on_the_results": {"notes": ["Every transition is moved up by 0.82 eV, which makes the least direct gap 4.85 eV, as in HSE06. That is also its band gap.", "The transition across r²SCAN+rVV10's least direct gap, at Γ, is forbidden or nearly so: its Kane energy 2|p|²/m is under 0.01 eV. The first transition at that point whose mean Kane energy is 1 eV or more lies 0.32 eV higher.", "Direct absorption that is under 1 per μm, but can still matter in a thick piece, begins at the least direct gap of 4.85 eV.", "Some polarisation reaches 1 per μm at 5.21 eV, and at 5.45 eV all of them do, a spread of 0.24 eV. By axis, it is first reached at 5.21 eV across c and 5.45 eV along c.", "Up to 12 eV, the mean ε₂, smoothed by 0.1 eV, has peaks of 1.9 at 6.4 eV, 0.69 at 7.7 eV and 4.8 at 9.8 eV.", "Spin–orbit coupling, which is left out, narrows the least direct gap by 0.12 eV, and may move the onsets by as much."]}, "run_times": {"this_property": ["HSE06 single point with band energies (9 atoms, 3×3×3 k-mesh, bands at 3 k-points): 6 s on 16 vCPUs (Intel Xeon).", "r²SCAN+rVV10 single point with independent-particle optics (9 atoms, 72 k-points, 36-point k-mesh for the optics, 78 bands, k·p interpolation between the k-points): 43 s on 4 vCPUs (Intel Xeon).", "r²SCAN+rVV10 single point with independent-particle optics (9 atoms, 72 k-points, 1 k-point for the optics, 21 empty bands): 26 s on 4 vCPUs (Intel Xeon).", "Together these used 6.2 vCPU-minutes."]}}